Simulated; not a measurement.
{"formula": "Hf3Ti3Al2", "space_group": "Pmmm", "property": "orbital make-up of the electronic states", "method": {"name": "r²SCAN, with Löwdin's projections of the states", "program": "our DFT code", "known_error": "In our tests on 61 crystals, our DFT code and VASP agreed within 0.05 eV on a centre and 1 point on a share nine times in ten, but another choice of orbitals often changes a share by 10 to 60% of itself, and typically moves a centre by 0.1 eV, or by 0.3 for an early metal's d and 0.7 for a metal's p."}, "notes": ["Our DFT code projects the states on free atoms' orbitals, made orthogonal by Löwdin's method, and our own script averages over energy, so counts and shares are approximate.", "A shell's centre is the mean energy of the middle 80% of its filled states, over all its element's atoms, and its marks are the means around their 10% and 90% points. Its count includes its share of the bonds, so a formally empty shell has one too.", "Energies are from the Fermi level, and states are counted down to −17 eV. A shell may have gaps between its marks, so its centre is a mean and needn't be a level. Weight in a distant band can pull a mark far out, and the centre too.", "Densities of states are of both spins, and are converged to about 5%, except beside narrow peaks and in dips. Those at the Fermi level are averaged over about 0.1 eV, so beside a steep edge they take in its tail.", "The rest of the states lies in shells that aren't named, such as most elements' outer s, or in no orbital, as between the atoms. Most metals' empty p shells aren't projected on, so their neighbours' counts and shares take in part of that weight.", "These states are calculated without spin–orbit coupling, which would split Hf 5d."], "caution": "The crystal's structure or ground state is in some doubt; see the notes after the results.", "values": {"filled_shells": {"Hf 5d": {"electrons_per_atom": 3.2, "centre_eV": -1.75, "lower_mark_eV": -4.2, "upper_mark_eV": -0.4}, "Ti 3d": {"electrons_per_atom": 2.9, "centre_eV": -1.28, "lower_mark_eV": -3.2, "upper_mark_eV": -0.3}, "Al 3p": {"electrons_per_atom": 2.5, "centre_eV": -2.59, "lower_mark_eV": -4.8, "upper_mark_eV": -1.1}}, "states_at_the_fermi_level_per_eV_per_atom": 0.86, "mean_states_per_eV_per_atom_in_ranges_from_the_fermi_level": {"−1.5 to 0 eV": 0.88, "−0.3 to 0 eV": 0.86, "0 to 0.3 eV": 0.76, "0 to 1.5 eV": 0.9}, "shares_at_the_fermi_level_percent": {"Ti 3d": 48, "Hf 5d": 36, "Al 3p": 6, "the rest": 10}, "states_at_the_fermi_level_per_eV_per_atom_of_its_element": {"Hf 5d": 0.83, "Ti 3d": 1.09, "Al 3p": 0.21}}, "structure": {"cell": {"a": 4.22, "b": 4.204, "c": 8.316}, "sites": [["Hf", "1a", 0, 0, 0], ["Hf", "1c", 0, 0, 0.5], ["Hf", "1f", 0.5, 0.5, 0], ["Ti", "1h", 0.5, 0.5, 0.5], ["Ti", "2r", 0, 0.5, 0.2554], ["Al", "2s", 0.5, 0, 0.2543]], "relaxed_in": "r²SCAN", "starting_structure": "a calculated one from the Alexandria database"}, "ground_state": {"method": "r²SCAN", "program": "our DFT code", "energy_above_hull_meV_per_atom": 40, "magnetic_order": "antiferromagnetic"}, "notes_on_the_results": {"notes": ["Within 1.5 eV of the Fermi level the density of states, per eV and atom and averaged over about 0.1 eV, is highest (1.51) at +0.65 eV. It stays above half of that from +0.23 to +1.03 eV. Within 1.5 eV of the Fermi level it is lowest (0.25) at +1.25 eV.", "The remaining notes are on the crystal's structure and ground state.", "Only some starts reach its moments, and DFT often gives such a metal moments that the real one lacks, so this one's may not be real."]}, "run_times": {"this_property": ["Our DFT code, r²SCAN single point with density of states (16 atoms, 225 k-points, 1,024-point k-mesh for the density of states, spin-polarised): 3.1 min on 16 vCPUs (Intel Xeon)."]}}